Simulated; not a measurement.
{"formula": "CrP5O15", "space_group": "P2_1/m", "property": "band gap", "method": {"name": "HSE06, without phonons or spin–orbit coupling", "program": "dft", "known_error": "In our tests on 44 magnetic insulators of 3d metals, HSE06 missed the measured gap, mostly an edge of absorption, by 0.7 eV on average, and was usually too wide."}, "notes": ["The remaining notes are on the crystal's structure and ground state.", "r²SCAN+U+rVV10 can choose the wrong magnetic order, or give one to a crystal that really has none."], "caution": "The crystal's structure or ground state is in some doubt; see the notes after the results.", "values": {"band_gap_eV": 1.51, "gap_type": "direct", "valence_top_at": "Γ", "conduction_bottom_at": "Γ", "least_direct_gap_eV": 1.51, "sizes_of_the_largest_moments_within_atomic_spheres_μB": {"Cr": 1.78, "O": 0.4}}, "structure": {"cell": {"a": 5.022, "b": 13.369, "c": 8.662, "beta": 102.58}, "sites": [["Cr", "2a", 0, 0, 0], ["P", "2e", -0.0541, 0.25, 0.5128], ["P", "4f", 0.1658, 0.572, 0.6851], ["P", "4f", 0.5055, 0.6396, 0.9858], ["O", "2e", 0.1291, 0.25, 0.6749], ["O", "2e", 0.5511, 0.25, 0.9646], ["O", "2e", 0.6591, 0.25, 0.5365], ["O", "4f", -0.0196, 0.532, 0.7901], ["O", "4f", 0.0125, 0.16, 0.4089], ["O", "4f", 0.1914, 0.1227, 0.9769], ["O", "4f", 0.286, 0.5011, 0.5931], ["O", "4f", 0.3422, 0.5711, 0.066], ["O", "4f", 0.3976, 0.6392, 0.8011]], "relaxed_in": "r²SCAN+U+rVV10 (U = 1 eV on Cr)", "starting_structure": "a calculated one from the Materials Project"}, "ground_state": {"method": "r²SCAN+U+rVV10", "program": "dft", "energy_above_hull_meV_per_atom": 117, "band_gap_eV": 0.64, "magnetic_order": "ferrimagnetic", "kind_of_order_is_decided_in_this_method": false}, "notes_on_the_results": {"notes": ["Both edges belong to the minority spin.", "The remaining notes are on the crystal's structure and ground state.", "The crystal's relaxation moved far from the starting structure.", "The magnetic order is undecided, since the lowest states are too close to rank with confidence."]}, "run_times": {"this_property": ["HSE06 single point with band energies (42 atoms, 12 k-points, bands at 4 k-points, spin-polarised): 2.1 min on 32 vCPUs (Intel Xeon)."]}}